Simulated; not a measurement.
{"formula": "CsTl2CuCl5", "space_group": "I422", "property": "Bader charges", "method": {"name": "r²SCAN+U+rVV10 (U = 3 eV on Cu), with Bader's analysis of the density", "program": "our DFT code", "known_error": "In our tests on over 100 crystals, our DFT code's and VASP's mean charges of an element differed by 0.01 e in the median, and by about 0.3 e at most, in perchlorates, where our DFT code's match a calculation with all the electrons."}, "notes": ["Sites are numbered by element in the order of the structure's list, and are given only where an element's atoms differ by 0.05 e or more.", "A Bader charge is not an oxidation state: in a salt it's usually smaller, and in an alloy it also counts how the atoms share the space.", "Our own script averages the atoms' charges, and gives any maximum of the density on a bond between two like atoms of a non-metal or metalloid to those atoms.", "The values leave out spin–orbit coupling.", "The remaining notes are on the crystal's structure and ground state.", "In our tests on five chlorides and bromides, the gap in r²SCAN with a U was up to 1.5 eV too narrow.", "r²SCAN+U+rVV10 can choose the wrong magnetic order, or give one to a crystal that really has none.", "Where Cu is beyond divalent, the gap and the moments can be false: r²SCAN with a U gave both to LaCuO₃, whose films are paramagnetic metals (Wang et al., arXiv:2504.07369, 2025).", "With a U, an order of the d orbitals can distort a crystal far more than it really does."], "caution": "The crystal's structure or ground state is in some doubt; see the notes after the results.", "structure": {"cell": {"a": 8.47, "c": 14.339}, "sites": [["Cs", "2a", 0, 0, 0], ["Cs", "2b", 0, 0, 0.5], ["Tl", "8j", 0.166, 0.666, 0.25], ["Cu", "4c", 0, 0.5, 0], ["Cl", "4e", 0, 0, 0.2576], ["Cl", "16k", 0.1299, 0.3463, 0.1022]], "relaxed_in": "r²SCAN+U+rVV10 (U = 3 eV on Cu)", "starting_structure": "a calculated one from the Alexandria database"}, "values": {"mean_charges_e": {"Cs": 0.87, "Tl": 0.77, "Cu": 0.95, "Cl": -0.67}, "charges_of_unlike_sites_e": {"Cl1": -0.74, "Cl2": -0.65}, "mean_basin_volumes_Å3": {"Cs": 35.7, "Tl": 29.0, "Cu": 13.1, "Cl": 30.1}}, "ground_state": {"method": "r²SCAN+U+rVV10", "program": "our DFT code", "energy_above_hull_meV_per_atom": 24, "magnetic_order": "antiferromagnetic"}, "notes_on_the_results": {"notes": ["The remaining notes are on the crystal's structure and ground state.", "The crystal's relaxation began in space group I4/mcm with 18 atoms in the primitive cell, and didn't keep that symmetry.", "The ground state's band edges weren't searched for again with spin–orbit coupling, so its gap with that may be too wide."]}, "run_times": {"this_property": ["Our DFT code, r²SCAN+U+rVV10 single point with Bader charges (36 atoms, 64 k-points, spin-polarised): 3.0 min on 16 vCPUs (Intel Xeon)."]}}